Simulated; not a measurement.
{"property": "adsorption energy", "adsorbate": "tBuCOOH", "adsorbate_name": "pivalic acid", "adsorbate_formula": "C5H10O2", "surface": "bare TiN(100)", "series": ["Adsorption of the carboxylic acids, RCOOH, on bare TiN(100), changing the group R", "Adsorption of tBuCOOH on the metals, nitrides and oxides that meet in selective deposition, changing the surface"], "definition": "The energy of the slab with one adsorbate, less those of the relaxed clean slab and the free adsorbate, so that a negative one means binding. It has no zero-point, thermal or spin–orbit term.", "method": "Plane-wave PAW DFT, with a dipole correction and Gaussian smearing of 0.2 eV, extrapolated to none. r²SCAN+rVV10 relaxed the slabs at a cutoff of 570 eV with a shifted 2×2 mesh, and their energies are single points with a Γ-centred 3×3 mesh. rev-vdW-DF2 and vdW-DF2 each relaxed the lowest structure and its references again, with no search of its own (so a looser form may be lower in it) and with the slab scaled to its own lattice, at 510 eV (570 for vdW-DF2). The free adsorbate is in a box, at Γ with 0.01 eV of smearing, relaxed from a conformer that the learned potential OrbMol chose. The DFT code's cutoffs are the middle of a smooth edge, and its single points have its search for lower electronic states. The slab's runs have no spin.", "slab": "The slab was cut from the bulk crystal, with 4 atomic layers. The lowest 2 are held at the bulk's places. Its cell has 52 Ti and 52 N, and one adsorbate on one side, which is 0.86 per nm².", "search": "The learned potential PET-MAD with D3 and another learned potential proposed poses from 240 starts and 48 further moves. DFT took a few steps in 17 trials, and went on to relax 13. The search was for the whole molecule, and didn't look for its reactions, whose products may lie much lower. Starts were put in contact, so a barrier may lie between the gas and a structure here.", "known_errors": "Against 5 measured energies of small molecules on RuO₂, IrO₂ and TiN, r²SCAN+rVV10 failed our check. It missed them by 0.47 eV on average (41% of their mean), mostly binding too strongly. The other methods' errors in the energies were 31% in rev-vdW-DF2, 17% in vdW-DF2 and 36% in RPBE. Against the RPA on its own structures, on Cu, Ru, Mo and TiN, r²SCAN+rVV10 bound molecules more strongly by 0.42 eV on average (44%, in 38 cases), and atoms and radicals by 0.45 eV (12%, in 17). rev-vdW-DF2 did so by 21% and 13%. In 70 random cases, two searches that were at least as thorough as this one differed by over 0.05 eV in five (by up to 1.2 eV, or about 50%), and in a sixth only one of them found a minimum with the molecule whole. So a lower structure is missed in a few per cent or more. In 25 cases, 1.3 to 2 times the area moved the energy by 0.02 eV on average (1%), and 0.19 at most. On ten metallic faces two more held layers moved CO's and O's energies by 0.06 eV on average (2%), and by 0.13 at most. ", "adsorption_energy_eV": {"r²SCAN+rVV10": -1.31, "rev-vdW-DF2": -1.01, "vdW-DF2": null}, "why_null": {"vdW-DF2": "It didn't keep this form in that functional. It is split into C5H9O (bonded to the surface's N and Ti) and OH (bonded to the surface's Ti). Within the adsorbate 1 C–O bond opened. Within the slab 1 Ti–N bond opened."}, "agreement": "The 2 functionals agree on the sign. They span 0.30 eV, or 23% of r²SCAN+rVV10's value.", "lower_product_from_another_start": {"about": "So in r²SCAN+rVV10 the whole adsorbate is at best metastable. The barrier to this wasn't calculated and may be high, and other products may lie lower.", "binding": "It is split into C5H9O2 (bonded to the surface's Ti) and H (bonded to the surface's Ti). Within the adsorbate 1 O–H bond opened.", "energy_from_the_same_zero_eV": {"r²SCAN+rVV10": -2.58, "rev-vdW-DF2": -2.1, "vdW-DF2": -2.41}}, "log10_of_the_desorption_rate_per_s": {"about": "Only an estimate, which takes the binding energy for the barrier. Its prefactor of 1e16 per second is assumed, and could be off by two or three powers of ten. Each 0.1 eV of error in the energy is about another, and r²SCAN+rVV10 mostly binds too strongly, so the true rate is probably higher, and may lie outside the range. A reaction may come first.", "150 °C": {"r²SCAN+rVV10": 0, "range_over_the_functionals": [0, 4]}, "300 °C": {"r²SCAN+rVV10": 4, "range_over_the_functionals": [4, 7]}}, "in_r²SCAN+rVV10": {"geometry": {"about": "A bond here is a distance within 0.4 Å of the sum of two covalent radii, or 0.3 Å with H.", "binding": "2 of its O are each bonded to 1 Ti of the surface; 1 of its C is bonded to 1 N of the surface.", "bonds_to_the_surface": {"adsorbate O (which had bonds to 1 C) to surface Ti (which had 5 N among its neighbours)": {"ang": [1.98], "bond_index_ICOBI": [0.56]}, "adsorbate O (which had bonds to 1 C and 1 H) to surface Ti (which had 5 N among its neighbours)": {"ang": [2.13], "bond_index_ICOBI": [0.32]}, "adsorbate C (which had bonds to 1 C and 2 O) to surface N (which had bonds to 5 Ti)": {"ang": [1.48], "bond_index_ICOBI": [0.99]}}, "height_of_its_lowest_C_over_the_outermost_N_and_Ti_ang": 1.85, "its_most_changed_bonds_free_and_adsorbed_ang": {"C–O": [[1.357, 1.556], [1.205, 1.338]], "C–C": [[1.519, 1.552], [1.535, 1.527], [1.525, 1.529], [1.535, 1.532]], "C–H": [[1.09, 1.1], [1.092, 1.1], [1.089, 1.092], [1.092, 1.09]]}, "largest_move_in_the_slab_but_for_H_ang": {"N": 0.42}, "shortest_distance_to_its_periodic_images_ang": 6.6}, "parts_of_the_energy_eV": {"straining_the_slab": 1.02, "straining_the_adsorbate": 2.92, "joining_the_two_in_those_shapes": -5.25}, "rVV10's_term_within_the_whole_eV": -0.59, "bader_charges_e": {"net_on_the_adsorbate's_atoms": -0.44, "at_its_closest_bonds_before_and_after": {"adsorbate O (which had bonds to 1 C)": [-1.23, -1.23], "adsorbate O (which had bonds to 1 C and 1 H)": [-1.15, -1.1], "surface Ti (which had 5 N among its neighbours)": [1.84, 1.96], "adsorbate C (which had bonds to 1 C and 2 O)": [1.61, 1.27]}}, "dipole_of_the_free_adsorbate_debye": 1.76, "work_function_clean_and_covered_eV": [2.78, 2.76], "d_band_centre_of_the_clean_site_from_the_fermi_level_eV": {"Ti": 0.83}, "structure": {"about": "In Å, from the slab's nearest atom, with z along the outward normal.", "cell_ang": [[10.77, 0.0, 0.0], [0.0, 10.77, 0.0], [0.0, 0.0, 27.0]], "adsorbate": ["C -0.03 -0.20 3.86", "C 0.36 0.42 2.52", "C 1.89 0.47 2.43", "C -0.23 1.83 2.41", "C -0.17 -0.50 1.38", "O 0.26 -1.76 1.51", "O -1.71 -0.52 1.59", "H 0.32 -1.22 3.93", "H -1.11 -0.19 4.00", "H 0.41 0.38 4.68", "H 2.31 0.92 3.32", "H 2.30 -0.54 2.32", "H 2.23 1.11 1.61", "H -1.31 1.80 2.26", "H -0.03 2.40 3.33", "H 0.26 2.41 1.62", "H -1.85 -1.41 1.94"], "nearest_atoms_of_the_slab": ["N 0.00 0.00 0.00", "Ti 0.43 -2.27 -0.40", "Ti -2.20 -0.47 -0.48", "Ti 2.13 0.36 -0.53", "Ti -0.44 2.08 -0.53", "N 1.66 2.44 -0.44", "N -1.69 -2.58 -0.47", "N 4.13 0.77 -0.41", "N -0.85 4.08 -0.41", "N -2.52 1.60 -0.43", "N 2.49 -1.73 -0.45", "Ti 3.71 2.85 -0.58", "N 0.82 -4.22 -0.40", "N -4.17 -0.90 -0.40", "Ti 1.23 4.51 -0.58", "Ti -3.75 -2.99 -0.58", "Ti -2.93 3.66 -0.57", "Ti 4.56 -1.32 -0.58", "Ti -1.27 -4.65 -0.57"]}}, "as_the_other_functionals_relaxed_it": {"rev-vdW-DF2": {"lattice_longer_by_percent": 0.1, "bond_from_its_O_to_Ti_ang": 2.0}}, "orbital_levels_from_the_vacuum_eV": {"about": "An empty level within 1.2 eV of the vacuum is left out.", "r²SCAN+rVV10": {"free_adsorbate": {"highest_filled": -6.61}}}, "runs_below": "They are those on the slab with its adsorbate, and any that ran out of memory. The references' had like inputs, and are left out with their warnings. The first steps were stopped after six on purpose, which the DFT code can call a failure.", "run_times": ["relaxations with a learned potential, and not DFT (121 atoms): 46 s on one shared H100.", "search for poses with the learned potential PET-MAD-S 1.6.0 and D3 (121 atoms): 1,029 s on 16 vCPUs (AMD EPYC).", "r²SCAN+rVV10 first steps from several poses in the DFT code, 5 runs (121 atoms): 368 to 1,264 s each on 8 vCPUs (AMD EPYC).", "r²SCAN+rVV10 relaxation, 13 runs (121 atoms): 309 to 2,074 s each on 8 vCPUs (AMD EPYC).", "r²SCAN+rVV10 single point, 2 runs (121 atoms): 329 to 489 s each on 16 vCPUs (AMD EPYC).", "run in the DFT code that needed more memory: 362 s on 8 vCPUs (AMD EPYC).", "rev-vdW-DF2 relaxation, 2 runs (121 atoms): 273 to 691 s each on 8 vCPUs (AMD EPYC).", "rev-vdW-DF2 single point, 2 runs (121 atoms): 96 to 107 s each on 16 vCPUs (AMD EPYC).", "vdW-DF2 relaxation, 2 runs (121 atoms): 775 to 1,119 s each on 8 vCPUs (AMD EPYC).", "vdW-DF2 single point, 2 runs (121 atoms): 96 to 130 s each on 16 vCPUs (AMD EPYC)."]}